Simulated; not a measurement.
{"reaction": "TeMe(SiH3) → TeMe + SiH3", "what": "Loss of SiH3 from methyl(silyl)tellurium as a radical, in the gas", "ligands": {"Me": "methyl", "SiH3": "silyl"}, "about": "Each species is calculated as one uncharged molecule in vacuum, in its lowest form found, whatever its form in a real solid, liquid or vapour. Molecules are chosen to fill series, and some have never been made.", "series": ["Loss of SiH3 from MMe(SiH3) as a radical, in the gas", "Loss of X from TeMeX as a radical, in the gas", "Loss of SiH3 from Te(SiH3)Z as a radical, in the gas"], "method": {"program": "The DFT code, in Gaussian basis sets, with all electrons and scalar relativity (X2C).", "structures": "Shapes, conformers and spins were searched with the learned potential OrbMol-v2. The lowest few of each spin were then relaxed in PBE0-D3(BJ), which also gave the harmonic vibrations. That used x2c-TZVPPall on C and H, and the energies' basis on other atoms.", "energies": "Single points on those structures, each with a search for lower electronic states, in x2c-TZVPPall (quadruple zeta from K on) with added diffuse functions, and with no counterpoise correction. Open shells are unrestricted, and so is a singlet where that lowers it. Each species has the spin that is lowest in ωB97M-V, which is the main method. ωB97M(2) is a double hybrid.", "CCSD(T)": "On restricted Hartree–Fock orbitals, in x2c-TZVPPall, plus MP2's change on going to x2c-QZVPPall with added diffuse functions. Hf to Hg instead have cc-pwCVTZ-PP and cc-pwCVQZ-PP, with core potentials. The valence is correlated, with any shells just under it, and the rest is frozen. It isn't extrapolated to a complete basis.", "thermal_terms": "An ideal gas at 1 bar, of rigid rotors with PBE0-D3(BJ)'s unscaled harmonic vibrations. The entropy of modes under about 100 cm⁻¹ is damped by Grimme's formula. Only one conformer counts, so entropies and free energies of floppy molecules are rough. All the methods share these terms, and the spin–orbit shift.", "charges_and_bond_orders": "Intrinsic charges and spin populations come from the DFT code's own form of intrinsic atomic orbitals, and bond orders are Wiberg–Mayer indices in similar orbitals.", "spin_orbit_coupling": "Its shift is that of self-consistent two-component PBE0, in a triple-zeta basis with spin–orbit core potentials on heavy atoms. A light degenerate radical has its first-order lowering instead, and a free F, Cl or Br atom has its hydride's shift plus that lowering (an atom's from the DFT code's built-in PBE atom)."}, "check_against_measurements": "On 36 measured main-group bond enthalpies (nearly all to H, halogens or alkyls, and none of them to Ga or In), ωB97M-V is off by a mean of 10 kJ/mol (3.1%), and passes the marks that were set beforehand. Its changes between like molecules are 18% off, and 40 of the 40 clear ones have the right sign. The other methods' mean errors are PBE0-D3(BJ) 4.7% on 39, r²SCAN-D4 5.4% on 39, ωB97M(2) 3.3%, CCSD(T) 3.3% on 38. Cases that the two ωB97M functionals were probably fitted to don't count for those.", "check_of_the_search": "Of 139 random reactions that were searched again, with 2.5 times the effort and other random starts, 0 of 263 species and 2 of 32 saddles came out over 4 kJ/mol lower. The largest fall in a barrier was 41 kJ/mol (13%). The reaction enthalpies moved by a mean of 0.1 kJ/mol (0.04%). That leaves out 1 whose repeat hadn't ended.", "doubts": ["TeMe has a degenerate ground state, whose spin–orbit lowering (about 22 kJ/mol to first order) is treated only roughly, and may be missed in part or wholly. Every method shares that error."], "products_less_reactants": {"enthalpy_at_298_K_kJ_per_mol": {"ωB97M-V": 252.8, "PBE0-D3(BJ)": 252.4, "r²SCAN-D4": 241.7, "ωB97M(2)": 259.7, "CCSD(T)": 254.3}, "agreement": "The 5 values agree on its sign. They span 18 kJ/mol, or 7% of ωB97M-V's.", "its_parts_kJ_per_mol": {"ωB97M-V electronic energy": 288.7, "spin–orbit shift": -23.6, "PBE0-D3(BJ) zero-point energy": -15.2, "heating to 298 K": 2.9}, "PBE0-D3(BJ)_entropy_at_298_K_J_per_mol_K": 142, "ωB97M-V_Gibbs_energy_at_1_bar_kJ_per_mol": {"298 K": 211, "500 K": 181, "700 K": 151}, "D3(BJ)_dispersion's_part_of_PBE0's_value_kJ_per_mol": 8.5}, "the_broken_bond_in_PBE0-D3(BJ)": {"ligand": "SiH3", "distances_Å": {"Te–Si": 2.484}, "bond_order": 1.05, "relaxed_force_constant_N_per_m": 171, "ligand's_intrinsic_charge_e": 0.06, "ligand's_Bader_charge_e": 0.42, "electronic_energy_to_part_the_unrelaxed_fragments_kJ_per_mol": 288, "their_relaxation_afterwards_kJ_per_mol": {"the rest": 0, "the ligand": -1}}, "ceilings_on_the_rate": {"method": "A rough ceiling, as no path was searched: the equilibrium constant, times the rate at which the two products would rejoin if every collision of hard spheres 5 Å across did so, and at most kT/h. A barrier to rejoining, a change of spin or the need to line up makes the real rate lower, perhaps by powers of ten. It's the forward rate alone, in the high-pressure limit, so a small molecule at a reactor's pressure can be far slower, and a surface far faster. The rates aren't checked against measurements, and an error of 10 kJ/mol changes one 8-fold at 300 °C. The methods share their entropies, whose error can be tenfold too, and isn't in the spread.", "200 °C": {"log10_of_the_rate_per_s": {"ωB97M-V": -10.5, "PBE0-D3(BJ)": -10.5, "r²SCAN-D4": -9.3, "ωB97M(2)": -11.3, "CCSD(T)": -10.7}, "spread_across_methods_in_powers_of_ten": 2.0, "in_ωB97M-V": {"set_by": "the products' parting", "ΔH_kJ_per_mol": 252, "log10_of_the_prefactor_of_exp(−ΔH/RT)_per_s": 17.3}}, "300 °C": {"log10_of_the_rate_per_s": {"ωB97M-V": -5.7, "PBE0-D3(BJ)": -5.6, "r²SCAN-D4": -4.6, "ωB97M(2)": -6.3, "CCSD(T)": -5.8}, "spread_across_methods_in_powers_of_ten": 1.6, "in_ωB97M-V": {"set_by": "the products' parting", "ΔH_kJ_per_mol": 251, "log10_of_the_prefactor_of_exp(−ΔH/RT)_per_s": 17.2}}, "400 °C": {"log10_of_the_rate_per_s": {"ωB97M-V": -2.2, "PBE0-D3(BJ)": -2.2, "r²SCAN-D4": -1.4, "ωB97M(2)": -2.8, "CCSD(T)": -2.4}, "spread_across_methods_in_powers_of_ten": 1.4, "in_ωB97M-V": {"set_by": "the products' parting", "ΔH_kJ_per_mol": 250, "log10_of_the_prefactor_of_exp(−ΔH/RT)_per_s": 17.1}}}, "species": [{"species": "TeMe(SiH3)", "name": "methyl(silyl)tellurium", "formula": "CH6SiTe", "spin": "singlet", "starts_relaxed": {"by the learned potential": 16, "by DFT, until clearly higher": 1}, "in_PBE0-D3(BJ)": {"bonds_to_the_centre": [{"ligand": "Me", "count": 1, "distances_Å": {"Te–C": 2.15}, "bond_order": 1.0, "relaxed_force_constant_N_per_m": 212, "ligand's_intrinsic_charge_e": -0.12}, {"ligand": "SiH3", "count": 1, "distances_Å": {"Te–Si": 2.484}, "bond_order": 1.05, "relaxed_force_constant_N_per_m": 171, "ligand's_intrinsic_charge_e": 0.06}], "angles_degrees": {"C–Te–Si": [94]}, "centre's_charge_e": {"intrinsic": 0.06, "Bader": -0.24}, "dipole_moment_D": 1.17, "highest_filled_level_eV": -6.16, "orbital_gap_eV": 5.28, "zero_point_energy_kJ_per_mol": 161.7, "entropy_at_298_K_J_per_mol_K": 338, "strongest_harmonic_infrared_bands_[cm⁻¹,km/mol]": [[855, 64], [881, 294], [952, 52], [2210, 171], [2234, 75]], "atoms_Å": "Te 0.000 0.000 0.000; C -0.396 1.066 -1.825; H -1.324 1.623 -1.728; H -0.494 0.317 -2.607; H 0.435 1.729 -2.049; Si 0.115 2.057 1.387; H -1.165 2.810 1.331; H 1.203 2.956 0.924; H 0.381 1.624 2.781"}}, {"species": "TeMe", "name": "methyltellurium", "formula": "CH3Te", "spin": "doublet", "⟨S²⟩_in_ωB97M-V": 0.753, "starts_relaxed": {"by the learned potential": 16, "by DFT, until clearly higher": 3}, "in_PBE0-D3(BJ)": {"bonds_to_the_centre": [{"ligand": "Me", "count": 1, "distances_Å": {"Te–C": 2.135}, "bond_order": 1.03, "relaxed_force_constant_N_per_m": 219, "ligand's_intrinsic_charge_e": -0.12}], "centre's_charge_e": {"intrinsic": 0.12, "Bader": 0.19}, "centre's_intrinsic_spin_population": 1.0, "dipole_moment_D": 1.29, "highest_filled_level_eV": -5.91, "orbital_gap_eV": 2.19, "zero_point_energy_kJ_per_mol": 91.1, "entropy_at_298_K_J_per_mol_K": 263, "strongest_harmonic_infrared_bands_[cm⁻¹,km/mol]": [[441, 16], [544, 4], [1250, 7], [1456, 10], [3070, 5]], "atoms_Å": "Te 0.000 0.000 0.000; C -0.967 1.304 1.387; H -1.546 2.053 0.854; H -0.231 1.764 2.041; H -1.639 0.683 1.980"}}, {"species": "SiH3", "name": "silyl radical", "formula": "H3Si", "smiles": "[SiH3]", "spin": "doublet", "⟨S²⟩_in_ωB97M-V": 0.751}], "run_times": ["search over shapes, conformers and spins, with the learned potential OrbMol-v2, 3 runs (4 to 9 atoms): 11 to 25 s each on 4 vCPUs (AMD EPYC).", "PBE0-D3(BJ) relaxations and vibrations, in the DFT code, 3 runs (4 to 9 atoms): 9 to 118 s each on 4 vCPUs (AMD EPYC).", "single points in four functionals, with PBE0's charges and bond orders, in the DFT code, 3 runs (4 to 9 atoms): 11 to 71 s each on 4 vCPUs (AMD EPYC).", "PBE0 single points without and with spin–orbit coupling, in the DFT code, 3 runs (4 to 9 atoms): 4 to 15 s each on 4 vCPUs (AMD EPYC).", "CCSD(T) in a triple-zeta basis, and MP2 in a quadruple-zeta one, in the DFT code, 2 runs (5 to 9 atoms): 33 to 40 s each on 8 vCPUs (AMD EPYC).", "CCSD(T) in a triple-zeta basis, and MP2 in a quadruple-zeta one, in the DFT code (4 atoms): 4 s on 4 vCPUs (AMD EPYC).", "PBE0-D3(BJ) single points of the two unrelaxed fragments, in the DFT code (5 atoms): 12 s on 4 vCPUs (AMD EPYC)."]}